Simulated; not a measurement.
{"formula": "Na2EuIO6", "space_group": "P2_1/c", "property": "effective masses", "method": {"name": "r²SCAN without spin–orbit coupling or phonons, as the bare bands' conductivity masses, averaged over each edge's carriers at 300 K", "program": "The DFT code and BoltzTraP2 26.3.1"}, "notes": ["A carrier's mass is the harmonic mean over directions.", "The distance to the next band is the least at one k-point, among the states within 0.1 eV of the edge.", "A density-of-states mass is that of one band with both spins which would hold as many carriers.", "Spin–orbit coupling on its heavy atoms can change the masses markedly.", "The moments are held in their order, which a real crystal may have lost at 300 K. Another order, even of nearly the same energy, can halve or double a heavy mass.", "Coordinates of k are in the reciprocal axes of the conventional cell.", "The remaining notes are on the crystal's structure and ground state.", "r²SCAN puts Eu's filled 4f levels too high, which narrows the gap of a compound of divalent Eu or closes it, and its volume can be 5% too small. It also binds trivalent Eu too weakly, by about 0.6 eV for each Eu atom beyond its usual error, in our test against measurement.", "Beside the open 4f shell of trivalent Ce, Eu or Yb, the gap in r²SCAN usually opens at the 4f levels, and was 4 to 8 times too narrow in our tests on five oxides.", "r²SCAN can choose the wrong magnetic order, or give one to a crystal that really has none."], "caution": "Some of these results are doubtful; see the notes after them.", "structure": {"cell": {"a": 5.62, "b": 5.733, "c": 9.795, "beta": 124.88}, "sites": [["Na", "4e", 0.2572, 0.0402, 0.7471], ["Eu", "2a", 0, 0, 0], ["I", "2d", 0.5, 0, 0.5], ["O", "4e", 0.181, 0.0395, 0.278], ["O", "4e", 0.273, 0.6822, 0.0438], ["O", "4e", 0.3865, 0.2312, 0.0592]], "relaxed_in": "r²SCAN", "starting_structure": "a guess, made by putting other elements into another crystal's structure, and relaxing or resizing it with learned potentials"}, "values": {"electron_mass_mₑ": 12, "electron_masses_by_direction_mₑ": {"along b": 7.1, "at 5° from a": 12, "at 5° from the normal to the ab plane": 45}, "electron_density_of_states_mass_mₑ": 11, "effective_density_of_conduction_states_at_300_K_per_cm3": 9e+20, "conduction_bottom_at": "near k = (0.47, 0.4, −0.84)", "distance_to_the_next_conduction_band_of_its_spin_eV": 0.0, "distance_to_the_conduction_bottom_of_the_other_spin_eV": 2.65, "hole_mass_mₑ": 2.9, "hole_masses_by_direction_mₑ": {"at 23° from [101]": 2.5, "along b": 3.1, "at 12° from [10−1]": 3.3}, "hole_density_of_states_mass_mₑ": 2.0, "effective_density_of_valence_states_at_300_K_per_cm3": 7.3e+19, "valence_top_at": "zone-boundary point k = (0.5, 0, 0)", "distance_to_the_next_valence_band_of_its_spin_eV": 0.0, "distance_to_the_valence_top_of_the_other_spin_eV": 0.43}, "ground_state": {"method": "r²SCAN", "program": "dft", "energy_above_hull_meV_per_atom": 0, "magnetic_order": "ferromagnetic"}, "notes_on_the_results": {"notes": ["The gap of these bands, 0.43 eV, is well under HSE06's, 3.21, so their edges may be other states than the real ones, or have other shapes.", "The remaining notes are on the crystal's structure and ground state.", "Its Eu has a moment of about 6 μB, which marks it as trivalent, or nearly so. The real trivalent ion has no moment in its ground state, since its orbital moment, which is left out here, cancels its spin. r²SCAN also puts its one empty majority-spin 4f level at or just above the Fermi level, which closes any real gap or makes it far too narrow."], "on_the_method": {"known_error": "We have no test on magnets or on bands as narrow as its electrons', whose masses depend strongly on the functional, and whose real carriers often hop as small polarons."}}, "run_times": {"this_property": ["r²SCAN single point with band energies, 6 runs (20 atoms, 160 k-points, spin-polarised): from 26 s (bands at 50 k-points) to 58 s (bands at 320 k-points) on 16 vCPUs, summing to 3.5 min.", "BoltzTraP2, band interpolation and Boltzmann transport (20 atoms, 10 bands, 368 irreducible k-points): 6 s on 4 vCPUs (Intel Xeon).", "Together these used 57 vCPU-minutes."]}}